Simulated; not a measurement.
{"formula": "La7Rh4Ir", "space_group": "Cm", "property": "relaxed structure and formation energy", "method": {"name": "r²SCAN", "program": "our DFT code", "known_error": "On alloys and other crystals with few anions or none in our tests, it missed measured formation enthalpies by 0.05 eV per atom and volumes by 1.5% on average. Its competing phases and elements may have used any of our builds. Put on one zero, their energies agreed within 0.13 meV per atom in nine of ten, but about one magnetic run in fifty ended in another state."}, "notes": ["A learned potential took the relaxation's first steps, and DFT finished it. No distortion of lower symmetry was looked for, except any that an order of spins or orbitals brings, so the crystal may be unstable against one.", "The values with spin–orbit coupling rest on a further run, with no atom moved. All the others leave it out. In our tests on six compounds, our DFT code and VASP differed by 0.01 eV per atom on average in the coupling's effect on the formation energy.", "The hull is built from a list of measured and predicted phases of these elements, in the same method. Most of those were relaxed by a learned potential and then loosely by DFT, which in a few left the potential's cell as it was.", "In our tests the cohesive energies of 22 transition metals missed by 0.4 eV per atom on average, and a compound carries its elements' errors in proportion.", "The states at the Fermi level are averaged over about 0.1 eV.", "A label such as La1 counts that element's sites, in the structure's order.", "The formation energy is relative to double hcp La, fcc Rh and fcc Ir.", "Our list of phases has no other structure of this formula, so none was compared."], "structure": {"cell": {"a": 13.684, "b": 4.076, "c": 12.478, "beta": 106.05}, "sites": [["La", "2a", 0, 0, 0], ["La", "2a", 0.0857, 0, 0.5724], ["La", "2a", 0.3052, 0, 0.4259], ["La", "2a", 0.3876, 0, 0.7339], ["La", "2a", 0.5441, 0, 0.2873], ["La", "2a", 0.6985, 0, 0.8388], ["La", "2a", 0.7797, 0, 0.1484], ["Rh", "2a", 0.043, 0, 0.7863], ["Rh", "2a", 0.3469, 0, 0.9677], ["Rh", "2a", 0.7369, 0, 0.6], ["Rh", "2a", 0.9303, 0, 0.364], ["Ir", "2a", 0.1573, 0, 0.2117]], "relaxed_in": "r²SCAN", "before_relaxation": {"source": "a calculated one from the Alexandria database", "space_group": "Cm", "cell": {"a": 13.697, "b": 4.087, "c": 12.519, "beta": 105.81}, "sites": [["La", "2a", 0, 0, 0], ["La", "2a", 0.08, 0, 0.5723], ["La", "2a", 0.3009, 0, 0.4265], ["La", "2a", 0.3836, 0, 0.7341], ["La", "2a", 0.541, 0, 0.2866], ["La", "2a", 0.6964, 0, 0.8387], ["La", "2a", 0.7778, 0, 0.1472], ["Rh", "2a", 0.04, 0, 0.7858], ["Rh", "2a", 0.344, 0, 0.9696], ["Rh", "2a", 0.7351, 0, 0.5999], ["Rh", "2a", 0.9261, 0, 0.3637], ["Ir", "2a", 0.1552, 0, 0.2115]]}}, "values": {"formation_energy_eV_per_atom": -0.712, "energy_above_hull_meV_per_atom": 24, "cohesive_energy_eV_per_atom": 5.41, "band_gap_eV": 0.0, "states_at_fermi_level_per_eV_per_atom": 0.6, "unenhanced_sommerfeld_coefficient_mJ_per_K2_per_mol_of_atoms": 1.42, "density_g_per_cm3": 7.83, "volume_Å3_per_atom": 27.87, "magnetic_order": "none", "formation_energy_with_spin_orbit_eV_per_atom": -0.701, "band_gap_with_spin_orbit_eV": 0.0, "states_at_fermi_level_with_spin_orbit_per_eV_per_atom": 0.6, "dimensions_of_bonding": 3, "is_polar": true, "nearest_neighbours_Å": {"La–Rh": 2.86, "La–Ir": 2.87}, "neighbours": {"La1": "3 Rh (2 at 2.87 and 1 at 2.89 Å), 1 Ir at 2.91 Å and 8 La at 3.84 to 4.08 Å", "La2": "4 Rh (2 at 2.86, 1 at 2.87 and 1 at 2.89 Å) and 8 La at 3.84 to 4.08 Å", "La3": "1 Ir at 2.87 Å, 4 Rh (2 at 2.90 and 2 at 3.30 Å) and 9 La at 3.69 to 4.10 Å", "La4 and La6": "5 Rh at 2.89 to 3.17 Å and 5 La at 3.69 to 3.84 Å", "La5": "2 Ir at 2.87 Å, 2 Rh at 2.88 Å and 12 La at 4.00 to 4.10 Å [2 more Rh at 4.06 to 4.15 Å]", "La7": "2 Ir at 2.88 Å, 3 Rh (1 at 2.90 and 2 at 3.35 Å) and 9 La at 3.71 to 4.10 Å", "Rh1 and Rh4": "6 La at 2.87 to 2.90 Å [octahedron, angles 83 to 97°]", "Rh2 and Rh3": "7 La at 2.86 to 3.35 Å", "Ir": "6 La (3 at 2.87, 2 at 2.88 and 1 at 2.91 Å) [octahedron, angles 87 to 95°]"}, "lowest_mixture_of_other_formulas": [{"formula": "La4Rh3", "space_group": "I-43d", "share_of_atoms": 0.583, "formation_energy_eV_per_atom": -0.736, "structure_is_from": "the Materials Project"}, {"formula": "La2Ir", "space_group": "Pnma", "share_of_atoms": 0.25, "formation_energy_eV_per_atom": -0.685, "structure_is_from": "Alexandria"}, {"formula": "LaRh", "space_group": "P6_3/mmc", "share_of_atoms": 0.167, "formation_energy_eV_per_atom": -0.812, "structure_is_from": "Alexandria"}], "energy_above_that_mixture_meV_per_atom": 24}, "notes_on_the_results": {"notes": ["No lower state came from starting with parallel spins."]}, "run_times": {"relaxation_and_ground_state": ["The learned potential PET-MAD, first guess at the structure, which DFT may not use (12 atoms): 20 s on 4 vCPUs (AMD EPYC).", "Our DFT code, r²SCAN single point, 2 runs (12 atoms): 34 s (120 k-points, light settings) and 46 s (36 k-points, spin-polarised) on 4 vCPUs (AMD EPYC).", "Our DFT code, r²SCAN single point, 3 runs (12 atoms): from 21 s (120 k-points, spin-polarised, light settings) to 27 s (288 k-points) on 16 vCPUs (AMD EPYC), summing to 70 s.", "Our DFT code, r²SCAN relaxation (12 atoms, 120 k-points, 5 steps): 29 s on 16 vCPUs (AMD EPYC).", "Our DFT code, r²SCAN single point with band energies (12 atoms, 150 k-points, bands at 236 k-points): 71 s on 16 vCPUs (AMD EPYC).", "Our DFT code, r²SCAN single point with density of states (12 atoms, 80 k-points, 640-point k-mesh for the density of states): 44 s on 16 vCPUs (AMD EPYC).", "Our DFT code, r²SCAN+SOC single point with density of states (12 atoms, 80 k-points, 640-point k-mesh for the density of states): 3.2 min on 16 vCPUs (AMD EPYC).", "Together these used 1.9 vCPU-hours."]}}